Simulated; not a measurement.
{"formula": "RbAgCeCl6", "space_group": "P-31c", "property": "orbital make-up of the electronic states", "method": {"name": "r²SCAN+rVV10, with Löwdin's projections of the states", "program": "our DFT code", "known_error": "In our tests on 61 crystals, our DFT code and VASP agreed within 0.05 eV on a centre and 1 point on a share nine times in ten, but another choice of orbitals often changes a share by 10 to 60% of itself, and typically moves a centre by 0.1 eV, or by 0.3 for an early metal's d and 0.7 for a metal's p."}, "notes": ["Our DFT code projects the states on free atoms' orbitals, made orthogonal by Löwdin's method, and our own script averages over energy, so counts and shares are approximate.", "A shell's centre is the mean energy of the middle 80% of its filled states, over all its element's atoms, and its marks are the means around their 10% and 90% points. Its count includes its share of the bonds, so a formally empty shell has one too.", "Energies are from the valence-band top, and states are counted down to −12 eV, or −17 for Rb 4p, Ce 5d and Cl 3p. A shell may have gaps between its marks, so its centre is a mean and needn't be a level. Weight in a distant band can pull a mark far out, and the centre too.", "The shares of the highest filled and the lowest empty state are means over any states that are degenerate with them. Those within 0.3 eV can differ, since a flatter band nearby can outweigh that state.", "The rest of the states lies in shells that aren't named, such as most elements' outer s, or in no orbital, as between the atoms. Most metals' empty p shells aren't projected on, so their neighbours' counts and shares take in part of that weight.", "The d shell of Ce is wide enough to take in part of the neighbours' states, so its weight in the filled states can be too high.", "These states are calculated without spin–orbit coupling, which would split Ce 4f and Rb 4p.", "The remaining notes are on the crystal's structure and ground state.", "r²SCAN+rVV10 puts Cu's and Ag's filled d levels too high, so such a compound's gap is typically 1 to 2 eV too narrow, and can close."], "values": {"filled_shells": {"Rb 4p": {"electrons_per_atom": 6.0, "centre_eV": -9.29, "lower_mark_eV": -9.3, "upper_mark_eV": -9.3}, "Ag 4d": {"electrons_per_atom": 9.9, "centre_eV": -1.61, "lower_mark_eV": -3.2, "upper_mark_eV": -0.1}, "Ce 5d": {"electrons_per_atom": 1.9, "centre_eV": null, "lower_mark_eV": null, "upper_mark_eV": -2.1}, "Ce 4f": {"electrons_per_atom": 1.0, "centre_eV": -1.66, "lower_mark_eV": -2.4, "upper_mark_eV": -0.3}, "Cl 3p": {"electrons_per_atom": 5.4, "centre_eV": -2.27, "lower_mark_eV": -3.3, "upper_mark_eV": -1.1}}, "shares_within_0.3_eV_of_the_valence_band_top_percent": {"Ag 4d": 49, "Cl 3p": 45, "Ce 4f": 4, "Ce 5d": 1, "the rest": 1}, "shares_within_0.3_eV_of_the_conduction_band_bottom_percent": {"Ce 4f": 96, "Cl 3p": 3}, "shares_of_the_highest_filled_state_percent": {"Ag 4d": 48, "Cl 3p": 47, "Ce 4f": 3, "Ce 5d": 1, "the rest": 1}, "shares_of_the_lowest_empty_state_percent": {"Ce 4f": 100}}, "structure": {"cell": {"a": 6.794, "c": 14.676}, "sites": [["Rb", "2b", 0, 0, 0], ["Ag", "2c", "1/3", "2/3", 0.25], ["Ce", "2d", "2/3", "1/3", 0.25], ["Cl", "12i", 0.0091, 0.3637, 0.6442]], "relaxed_in": "r²SCAN+rVV10", "starting_structure": "a calculated one from the Alexandria database"}, "ground_state": {"method": "r²SCAN+rVV10", "program": "our DFT code", "energy_above_hull_meV_per_atom": 46, "magnetic_order": "none"}, "notes_on_the_results": {"notes": ["Part of Ce 5d lies far down, among the s bands, which pull its lower mark down to −14.5 eV, and can pull its centre too, which comes out at −4.64 eV, so neither is given as a value.", "The highest energy at which Rb 4p holds most of the states is −9.24 eV, and the next band begins 5.60 eV above that."]}, "run_times": {"this_property": ["Our DFT code, r²SCAN+rVV10 single point with density of states (18 atoms, 75 k-points, 400-point k-mesh for the density of states): 23 s on 16 vCPUs (AMD EPYC)."]}}